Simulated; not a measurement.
{"material": "amorphous SiO₂/largely crystalline HfO₂ with an oxide layer of 75% P and 25% Pa", "family": "dipole layers between amorphous silica and largely crystalline hafnia", "design": {"dopant": "P", "codopant": "Pa", "share": 25}, "added_cations_1e14_per_cm2": {"P": 5.44, "Pa": 1.81}, "method": "Learned potentials made this structure. NEP89 quenched the two films, and PET-MAD relaxed them, and then, with every mass set to 25 u, melted the middle of the stack at 5000 K, held it at 3200 K for 4.5 ps, cooled it to 1400 K in 9 ps and then to 100 K, and relaxed it. r²SCAN at 500 eV (PAW, Γ point, dipole correction) then relaxed it for up to 12 steps, towards 0.12 eV/Å. Atoms tagged 0 stayed where the potentials put them, and those tagged 2 moved as one body. The undoped stacks' and crystalline oxides' values were calculated beforehand in the DFT code, with the same PAW files. A threshold shift is the vacuum step of a blank, which is the same stack with a layer of HfO₂, less this stack's. In trials with P alone, no chain of bonds joined the silica to the hafnia in 3 of 16 cells. The shift of such a cell is that of two separate faces with the oxide between them, and not of a bonded gate stack.", "check_against_measurements": "This method missed its check: for six elements, differences between mean shifts were 0.32 V off, where 0.25 was allowed and predicting no change gives 0.44. That supports a large change's direction, and not its size. The other quantities are unchecked. No measured shift was compared for P. No measured shift was compared for Pa.", "limits": "There is no silicon channel, gate metal or fixed charge, and the layer was put at the interface by hand. The potentials have no explicit long-range electrostatics. PET-MAD's energies favour large dipoles more than r²SCAN's do, so it probably exaggerates differences between layers. The slab's free faces can set its gap. The melt's height is fixed by an assumed volume for each oxide, which the added thickness mostly repeats.", "note": "This is one small glass. Its step scatters from glass to glass by 0.6 to 1.2 V, depending on the layer, so only the mean of many is a prediction. A state's shares are as the DFT code divides it among the atoms, and another division would give other shares.", "zero_of_the_shifts": "The blank only adds HfO₂ to HfO₂, which should shift nothing, yet its vacuum step lies 0.26 ± 0.05 V from that of the stack with no layer, for an unknown cause. So the zero of these shifts is unsure by about that much, and those from the blank were mostly more negative than the measured ones.", "threshold_shift_of_all_cells_V": {"mean": -0.594, "standard_error": 0.094, "cells": 126, "mean_from_the_stack_with_no_layer": -0.326}, "r2SCAN": {"vacuum_step_hafnia_less_silica_eV": -1.626, "slab_gap_eV": 2.957, "highest_filled_state_shares": {"Si": 0.0, "O": 0.94, "Hf": 0.01, "P": 0.05, "Pa": 0.0}, "lowest_empty_state_shares": {"Si": 0.0, "O": 0.08, "Hf": 0.0, "P": 0.0, "Pa": 0.92}, "threshold_shift_V": 0.23, "largest_force_left_eV_per_angstrom": 0.109, "dopants": {"P": {"effective_coordination_number": 3.94, "oxygen_bond_angstrom": 1.535, "share_of_its_oxygens_on_Si": 0.13, "share_of_its_oxygens_on_Hf": 0.57}, "Pa": {"effective_coordination_number": 4.93, "oxygen_bond_angstrom": 2.187, "share_of_its_oxygens_on_Si": 0.0, "share_of_its_oxygens_on_Hf": 0.45}}, "Si_O_Si_bridges": 46, "oxygens_on_one_Si": 4, "O_O_bonds": 0}, "structure_from_the_learned_potentials": {"cell_angstrom": [10.5, 10.5, 30.0], "elements": "Si O O Si O O O O O O O O O O Si O O O O Si O Si O Si O O O Si O O Si O Si Si O O O O O Si O O Si Si Si Si Si O O O O O O Si Si O O O Si Si Si Si O O O O O O Si Si O O O O Hf O O Hf Hf O O Hf O O O O O Hf Hf O O Hf Hf O O Hf O O O O O Hf O O O Hf Hf Hf O O Hf O O O Hf O O O O O O O O Hf O Hf Hf Hf Hf O O O O O O O O Hf Hf Hf Hf O O O O O O O O O O P O O O P P P O O O P O Pa O P O O O O Pa O", "tags": "1001111100110100100000001010110110011001000101000001100100111100111110012212212222211111122211212111212122211212122211221122112121112212122211111111111111111111111111111111", "positions_angstrom": [[5.603, 5.327, 9.804], [6.033, 1.217, 6.183], [3.886, 8.082, 8.499], [4.259, 4.119, 12.188], [1.1, 1.396, 11.754], [0.877, 6.609, 11.676], [10.139, 0.421, 9.72], [7.165, 5.154, 10.182], [4.447, 2.524, 7.91], [1.002, 2.716, 5.147], [3.26, 2.85, 12.284], [7.779, 3.0, 11.707], [8.086, 0.843, 7.869], [1.499, 8.001, 9.626], [3.244, 1.565, 8.44], [6.092, 9.52, 7.716], [1.305, 3.966, 11.11], [9.304, 9.105, 7.918], [6.905, 5.936, 5.912], [1.547, 9.244, 5.75], [5.449, 5.414, 8.162], [9.769, 4.477, 8.379], [0.288, 3.91, 7.279], [2.596, 6.413, 5.873], [6.632, 0.776, 11.283], [10.462, 9.365, 5.471], [7.941, 9.541, 9.918], [6.982, 0.121, 6.886], [3.527, 5.572, 12.317], [4.879, 4.114, 10.65], [2.14, 1.703, 5.761], [9.405, 4.946, 11.566], [4.224, 6.97, 11.912], [4.805, 9.402, 8.686], [7.857, 9.764, 5.817], [8.979, 3.466, 9.375], [3.062, 8.086, 11.746], [8.753, 5.523, 7.689], [1.642, 5.239, 5.275], [2.073, 2.561, 11.237], [5.622, 3.816, 6.011], [9.032, 7.354, 5.854], [8.516, 5.862, 6.125], [7.777, 1.478, 12.161], [4.952, 2.414, 6.359], [0.025, 0.284, 11.312], [9.152, 8.893, 6.283], [4.192, 6.049, 5.854], [2.104, 0.169, 5.209], [2.278, 7.878, 5.168], [9.487, 4.816, 5.264], [2.734, 2.01, 9.873], [0.627, 9.32, 11.679], [5.515, 5.344, 6.526], [2.284, 7.912, 8.251], [5.288, 9.412, 10.222], [2.138, 6.531, 7.428], [2.01, 1.713, 7.397], [8.899, 10.311, 8.876], [1.512, 8.027, 11.24], [0.362, 5.27, 10.95], [8.295, 4.148, 10.721], [3.814, 0.082, 8.277], [1.738, 9.137, 7.354], [0.174, 5.436, 9.353], [9.171, 0.668, 12.121], [5.058, 6.684, 10.529], [3.843, 5.556, 15.843], [6.704, 9.722, 10.901], [0.465, 4.179, 5.689], [3.65, 2.209, 5.412], [5.301, 7.375, 13.086], [7.219, 10.148, 24.787], [1.972, 3.136, 24.804], [8.46, 8.509, 20.976], [1.972, 10.141, 24.792], [4.415, 6.634, 24.853], [4.947, 8.363, 20.565], [5.844, 3.137, 23.313], [9.659, 3.14, 24.85], [7.219, 3.144, 24.78], [0.599, 10.142, 23.321], [9.661, 6.644, 24.844], [10.117, 5.041, 18.514], [4.538, 8.469, 18.614], [9.626, 5.574, 16.138], [3.578, 3.209, 21.39], [8.481, 1.813, 17.812], [0.09, 5.011, 20.442], [1.971, 6.644, 24.803], [4.415, 3.131, 24.848], [0.601, 3.143, 23.33], [3.704, 5.119, 20.959], [0.25, 3.167, 21.258], [9.984, 4.891, 23.035], [5.308, 1.695, 17.686], [2.008, 8.389, 22.841], [8.678, 2.323, 19.794], [5.804, 10.163, 21.272], [4.741, 1.537, 19.576], [7.256, 8.391, 22.836], [3.027, 4.8, 17.814], [9.982, 8.393, 23.029], [6.709, 8.758, 14.691], [2.011, 4.894, 22.848], [8.514, 8.392, 24.418], [3.263, 1.384, 24.426], [6.845, 1.256, 20.531], [3.219, 7.158, 20.662], [7.257, 4.899, 22.832], [3.169, 1.365, 20.835], [4.414, 10.134, 24.851], [2.075, 4.855, 19.651], [9.66, 10.142, 24.844], [8.51, 1.392, 24.415], [7.254, 1.392, 22.829], [1.595, 1.517, 19.737], [5.514, 6.387, 21.23], [9.983, 1.395, 23.031], [4.728, 1.385, 23.029], [8.657, 5.662, 20.624], [6.944, 0.681, 18.578], [4.733, 4.888, 23.038], [3.263, 8.384, 24.426], [6.371, 3.217, 21.027], [5.443, 4.166, 15.413], [8.511, 4.891, 24.418], [1.727, 8.487, 20.485], [5.845, 10.137, 23.318], [4.193, 3.312, 17.0], [6.905, 8.116, 20.026], [7.462, 3.464, 14.971], [2.007, 1.396, 22.841], [4.731, 8.385, 23.035], [4.677, 4.953, 19.172], [7.221, 6.643, 24.797], [9.876, 0.23, 18.467], [0.602, 6.642, 23.326], [5.85, 6.638, 23.323], [3.266, 4.885, 24.431], [10.289, 1.275, 20.526], [6.846, 3.13, 17.884], [0.566, 10.012, 21.264], [8.04, 1.132, 15.939], [9.674, 8.342, 19.403], [7.062, 8.793, 12.168], [7.797, 6.873, 13.664], [5.205, 4.018, 13.479], [3.281, 9.754, 20.766], [8.509, 10.47, 20.924], [1.31, 4.386, 16.796], [10.314, 4.572, 17.058], [2.637, 6.768, 17.466], [4.355, 8.04, 16.152], [9.66, 8.684, 16.94], [6.744, 7.929, 13.436], [3.148, 6.981, 16.012], [5.092, 8.88, 17.258], [7.217, 1.294, 13.657], [1.259, 9.057, 18.512], [9.694, 3.173, 16.978], [7.172, 1.978, 15.024], [4.775, 10.341, 16.987], [6.933, 4.931, 19.685], [7.483, 6.071, 18.131], [10.249, 9.198, 18.234], [6.572, 8.548, 17.209], [5.7, 1.954, 15.521], [0.608, 6.803, 21.212], [6.456, 5.834, 15.749], [7.917, 7.116, 16.175], [2.244, 7.39, 14.948]]}, "structure_after_r2SCAN": {"cell_angstrom": [10.5, 10.5, 30.0], "elements": "Si O O Si O O O O O O O O O O Si O O O O Si O Si O Si O O O Si O O Si O Si Si O O O O O Si O O Si Si Si Si Si O O O O O O Si Si O O O Si Si Si Si O O O O O O Si Si O O O O Hf O O Hf Hf O O Hf O O O O O Hf Hf O O Hf Hf O O Hf O O O O O Hf O O O Hf Hf Hf O O Hf O O O Hf O O O O O O O O Hf O Hf Hf Hf Hf O O O O O O O O Hf Hf Hf Hf O O O O O O O O O O P O O O P P P O O O P O Pa O P O O O O Pa O", "tags": "1001111100110100100000001010110110011001000101000001100100111100111110012212212222211111122211212111212122211212122211221122112121112212122211111111111111111111111111111111", "positions_angstrom": [[5.588, 5.315, 9.807], [6.033, 1.217, 6.183], [3.886, 8.082, 8.499], [4.204, 4.129, 12.188], [1.07, 1.381, 11.76], [0.836, 6.597, 11.675], [10.107, 0.432, 9.741], [7.148, 5.134, 10.192], [4.447, 2.524, 7.91], [1.002, 2.716, 5.147], [3.236, 2.837, 12.293], [7.739, 2.943, 11.661], [8.086, 0.843, 7.869], [1.485, 7.99, 9.621], [3.244, 1.565, 8.44], [6.092, 9.52, 7.716], [1.294, 3.943, 11.092], [9.304, 9.105, 7.918], [6.905, 5.936, 5.912], [1.547, 9.244, 5.75], [5.449, 5.414, 8.162], [9.769, 4.477, 8.379], [0.288, 3.91, 7.279], [2.596, 6.413, 5.873], [6.57, 0.696, 11.415], [10.462, 9.365, 5.471], [7.928, 9.558, 9.939], [6.982, 0.121, 6.886], [3.446, 5.57, 12.273], [4.857, 4.111, 10.664], [2.14, 1.703, 5.761], [9.389, 4.888, 11.57], [4.168, 6.96, 11.888], [4.805, 9.402, 8.686], [7.857, 9.764, 5.817], [8.966, 3.456, 9.356], [3.021, 8.091, 11.737], [8.753, 5.523, 7.689], [1.642, 5.239, 5.275], [2.054, 2.537, 11.239], [5.622, 3.816, 6.011], [9.032, 7.354, 5.854], [8.516, 5.862, 6.125], [7.732, 1.456, 12.217], [4.952, 2.414, 6.359], [-0.017, 0.277, 11.333], [9.152, 8.893, 6.283], [4.192, 6.049, 5.854], [2.104, 0.169, 5.209], [2.278, 7.878, 5.168], [9.487, 4.816, 5.264], [2.73, 1.985, 9.882], [0.573, 9.302, 11.671], [5.515, 5.344, 6.526], [2.284, 7.912, 8.251], [5.29, 9.382, 10.221], [2.138, 6.531, 7.428], [2.01, 1.713, 7.397], [8.886, 10.308, 8.882], [1.469, 8.015, 11.233], [0.343, 5.243, 10.958], [8.275, 4.111, 10.707], [3.814, 0.082, 8.277], [1.738, 9.137, 7.354], [0.159, 5.429, 9.364], [9.13, 0.645, 12.166], [5.032, 6.672, 10.527], [3.672, 5.655, 15.878], [6.691, 9.674, 10.934], [0.465, 4.179, 5.689], [3.65, 2.209, 5.412], [5.23, 7.35, 13.084], [6.939, 10.31, 24.868], [1.692, 3.299, 24.885], [8.214, 8.648, 21.071], [1.692, 10.303, 24.873], [4.135, 6.796, 24.934], [4.683, 8.524, 20.631], [5.564, 3.299, 23.394], [9.379, 3.302, 24.931], [6.939, 3.306, 24.862], [0.319, 10.304, 23.402], [9.381, 6.806, 24.925], [9.796, 4.955, 18.647], [4.323, 8.561, 18.663], [9.409, 5.672, 16.311], [3.289, 3.363, 21.492], [8.23, 1.929, 17.899], [-0.149, 5.16, 20.532], [1.691, 6.806, 24.884], [4.135, 3.294, 24.929], [0.321, 3.305, 23.41], [3.434, 5.266, 21.027], [-0.026, 3.327, 21.344], [9.704, 5.053, 23.116], [5.058, 1.818, 17.74], [1.728, 8.551, 22.922], [8.422, 2.448, 19.869], [5.518, 10.338, 21.348], [4.45, 1.7, 19.616], [6.976, 8.553, 22.917], [2.829, 4.949, 17.864], [9.702, 8.555, 23.11], [6.605, 8.754, 14.686], [1.731, 5.056, 22.929], [8.234, 8.554, 24.499], [2.983, 1.546, 24.507], [6.586, 1.412, 20.609], [2.963, 7.316, 20.768], [6.977, 5.061, 22.913], [2.922, 1.518, 20.908], [4.134, 10.296, 24.932], [1.818, 5.047, 19.713], [9.38, 10.304, 24.925], [8.23, 1.554, 24.496], [6.974, 1.554, 22.91], [1.337, 1.661, 19.833], [5.279, 6.516, 21.288], [9.703, 1.557, 23.112], [4.448, 1.547, 23.11], [8.406, 5.867, 20.705], [6.677, 0.811, 18.667], [4.453, 5.05, 23.119], [2.983, 8.546, 24.507], [6.108, 3.377, 21.095], [5.266, 4.25, 15.455], [8.231, 5.053, 24.499], [1.462, 8.639, 20.579], [5.565, 10.3, 23.399], [3.973, 3.438, 17.038], [6.648, 8.283, 20.132], [7.291, 3.528, 15.086], [1.727, 1.558, 22.922], [4.451, 8.547, 23.116], [4.427, 5.088, 19.254], [6.941, 6.805, 24.878], [9.616, 0.355, 18.551], [0.322, 6.804, 23.407], [5.57, 6.8, 23.404], [2.986, 5.047, 24.512], [10.03, 1.425, 20.618], [6.595, 3.244, 17.943], [0.294, 10.158, 21.351], [7.776, 1.177, 16.062], [9.429, 8.496, 19.498], [7.054, 8.681, 12.161], [7.695, 6.827, 13.768], [5.116, 4.101, 13.51], [3.019, 9.9, 20.838], [8.239, 10.611, 21.026], [1.08, 4.469, 16.953], [10.074, 4.597, 17.167], [2.417, 6.892, 17.44], [4.186, 8.141, 16.181], [9.417, 8.788, 17.034], [6.668, 7.886, 13.453], [2.982, 7.085, 16.003], [4.881, 8.991, 17.308], [7.179, 1.39, 13.729], [1.012, 9.189, 18.589], [9.477, 3.208, 16.961], [6.988, 2.046, 15.097], [4.542, 10.448, 17.052], [6.685, 5.131, 19.8], [7.258, 6.208, 18.201], [10.003, 9.332, 18.319], [6.362, 8.668, 17.233], [5.491, 2.027, 15.526], [0.339, 6.964, 21.296], [6.273, 5.917, 15.846], [7.724, 7.206, 16.248], [2.132, 7.483, 14.894]]}, "run_times": ["melt and quench of 2 cells with the learned potential PET-MAD, 64 runs (172 atoms): 2,131 to 17,304 s each on 4 vCPUs (AMD EPYC, Intel Xeon).", "r²SCAN relaxation, 128 runs (172 atoms): 285 to 2,963 s each on 16 vCPUs (AMD EPYC, Intel Xeon).", "HSE06 single point, 4 runs (172 atoms): 396 to 627 s each on 16 vCPUs (AMD EPYC)."]}